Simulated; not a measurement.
{"formula": "Rb2Li2PbO4", "space_group": "C2/m", "property": "band gap", "method": {"name": "HSE06, without phonons or spin–orbit coupling, but for the values that name the coupling", "program": "dft", "known_error": "In our tests on 150 semiconductors to which it gave 1 to 4 eV, HSE06 missed the measured gap by 0.3 eV on average, and was up to about 1 eV too narrow in ionic ones."}, "notes": ["HSE06's band edges were sought on its k-mesh, at points where the ground state's bands lie at or near their edges, and where its own levels pointed to a narrower gap. So a place that symmetry doesn't fix is usually taken from those bands, and is only rough.", "The change that spin–orbit coupling makes to the gap is from HSE06 made self-consistent with it.", "Coordinates of k are in the reciprocal axes of the conventional cell."], "structure": {"cell": {"a": 12.331, "b": 3.43, "c": 6.505, "beta": 109.21}, "sites": [["Rb", "4i", 0.1401, 0, 0.5613], ["Li", "4i", 0.3185, 0, 0.0113], ["Pb", "2a", 0, 0, 0], ["O", "4i", 0.1871, 0, 0.1289], ["O", "4i", 0.4796, 0, 0.2124]], "relaxed_in": "r²SCAN", "starting_structure": "a calculated one from the Alexandria database"}, "values": {"band_gap_eV": 2.99, "gap_type": "indirect", "valence_top_at": "near k = (0.37, 0.33, 0.36)", "conduction_bottom_at": "Γ", "least_direct_gap_eV": 3.13, "least_direct_gap_at": "Γ", "band_gap_with_spin_orbit_eV": 3.01, "least_direct_gap_with_spin_orbit_eV": 3.14}, "ground_state": {"method": "r²SCAN", "program": "dft", "energy_above_hull_meV_per_atom": 0, "band_gap_eV": 2.08, "band_gap_with_spin_orbit_eV": 2.1, "magnetic_order": "none"}, "run_times": {"this_property": ["HSE06 single point with band energies, 2 runs (9 atoms): 6 s (36 k-points, bands at 2 k-points) and 22 s (80 k-points, bands at 5 k-points) on 16 vCPUs.", "HSE06+SOC single point with band energies (9 atoms, 36 k-points, bands at 2 k-points): 65 s on 16 vCPUs (Intel Xeon).", "Together these used 25 vCPU-minutes."]}}